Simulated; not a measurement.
{"formula": "ZnGa2Se4", "space_group": "I-4", "property": "the gap and the moments in HISS, a hybrid with two range separations", "method": {"name": "a middle-range hybrid, starting from the crystal as relaxed in r²SCAN", "program": "dft", "run_in": "HISS", "in_general": "HISS has exact exchange only at middle range (Lucero et al., 2012). Spin–orbit coupling and zero-point motion are left out. Allowing for those, in our tests it usually beat HSE06 in main-group semiconductors above 1.5 eV (tetrahedral ones mostly within 0.3), copper and silver halides, and wide-gap ionic crystals, though there it stays too narrow. Narrower gaps were too wide, and transition-metal oxides' by up to 3 eV. The DFT code gives the levels and the moments, and our own scripts find the band edges among them.", "caveats": ["The authors of HISS fitted its three parameters partly to the band gaps of a small set of solids, and this crystal may have been among them."]}, "notes": ["The DFT code calculated the crystal as relaxed in r²SCAN, with no atom moved, in HISS, which has exact exchange only at middle range, on PBE: at most 36%, where two electrons are 0.8 Å apart, and none where they meet or are far apart."], "values": {"band_gap_by_HISS_in_eV": 2.92, "excess_of_the_least_direct_gap_over_the_band_gap_by_HISS_in_eV": 0}, "structure": {"cell": {"a": 5.569, "c": 10.929}, "sites": [["Zn", "2a", 0, 0, 0], ["Ga", "2b", 0, 0, 0.5], ["Ga", "2c", 0, 0.5, 0.25], ["Se", "8g", 0.2362, 0.257, 0.6322]], "relaxed_in": "r²SCAN", "starting_structure": "a calculated one from the Materials Project"}, "notes_on_the_results": {"notes": ["Band gap (HISS): 2.92 eV, direct, at Γ. r²SCAN's own gap is 2.04 eV, and direct."]}, "run_times": {"this_calculation": ["HISS single point with band energies (7 atoms, 4×4×4 k-mesh, bands at 2 k-points): 47 s on 16 vCPUs (Intel Xeon)."]}}